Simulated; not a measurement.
{"formula": "Ca2Pd6ZnB", "space_group": "R-3m", "property": "plasma frequency and Fermi velocity", "method": {"name": "r²SCAN", "program": "The DFT code and BoltzTraP2 26.3.1", "known_error": "In our tests on 28 metals, its plasma frequencies missed the measured ones by 13% in the median and were mostly too high, most of all in the magnets Fe and FeSn, at 1.7 and 2.6 times the measured."}, "notes": ["BoltzTraP2 interpolated the bands from 366 irreducible k-points. The sums over the Fermi surface are at 300 K, without spin–orbit coupling. The plasma frequency is Drude's, unscreened. All electrons are taken to have one mean free path λ, which isn't calculated. Correlations that make electrons heavier are left out."], "values": {"plasma_frequency_eV": 3.57, "rms_fermi_velocity_1e5_m_per_s": 5.67, "resistivity_times_mean_free_path_1e-16_ohm_m2": 22.9, "lowest_plasma_frequency_eV": 3.37, "highest_plasma_frequency_eV": 3.93, "resistivity_times_mean_free_path_along_best_axis_1e-16_ohm_m2": 18.2, "resistivity_times_mean_free_path_along_worst_axis_1e-16_ohm_m2": 26.3}, "structure": {"cell": {"a": 5.711, "c": 18.743}, "sites": [["Ca", "6c", 0, 0, 0.2803], ["Pd", "18h", 0.1611, 0.8389, 0.1046], ["Zn", "3a", 0, 0, 0], ["B", "3b", 0, 0, 0.5]], "relaxed_in": "r²SCAN", "starting_structure": "a calculated one from the Alexandria database"}, "ground_state": {"method": "r²SCAN", "program": "dft", "energy_above_hull_meV_per_atom": 91, "magnetic_order": "none"}, "notes_on_the_results": {"notes": ["The plasma frequency is 3.37 eV in the ab plane and 3.93 along c, with a root mean square of 3.57. On their own k-mesh, these sums have 0.27 states per eV and atom at the Fermi level.", "The resistivity times λ is 26.3 × 10⁻¹⁶ Ω m² in the ab plane and 18.2 along c, with a harmonic mean of 22.9."]}, "run_times": {"this_property": ["r²SCAN single point with band energies (10 atoms, 245 k-points, bands at 55 k-points): 16 s on 4 vCPUs (Intel Xeon).", "r²SCAN single point with band energies, 4 runs (10 atoms, 245 k-points): from 19 s (bands at 165 k-points) to 31 s (bands at 366 k-points) on 16 vCPUs (Intel Xeon), summing to 1.7 min.", "BoltzTraP2, band interpolation and Boltzmann transport, 3 runs (10 atoms): from 5 s (4 bands, 165 irreducible k-points) to 7 s (4 bands, 366 irreducible k-points) on 4 vCPUs (AMD EPYC), summing to 18 s.", "Together these used 29 vCPU-minutes."]}}